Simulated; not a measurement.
{"formula": "LiTlAgBr3", "space_group": "P2_1/m", "property": "effective masses", "method": {"name": "r²SCAN+rVV10 without spin–orbit coupling or phonons, as the bare bands' conductivity masses, averaged over each edge's carriers at 300 K", "program": "The DFT code and BoltzTraP2 26.3.1", "known_error": "In our tests against HSE06 with spin–orbit coupling, r²SCAN's mean masses were 8% off for the electrons of 12 semiconductors and 13% off for the holes of nine, which were mostly too light."}, "notes": ["A carrier's mass is the harmonic mean over directions.", "The distance to the next band is the least at one k-point, among the states within 0.1 eV of the edge.", "Spin–orbit coupling on its heavy atoms can change the masses markedly.", "Coordinates of k are in the reciprocal axes of the conventional cell.", "The remaining notes are on the crystal's structure and ground state.", "r²SCAN+rVV10 puts Cu's and Ag's filled d levels too high, so such a compound's gap is typically 1 to 2 eV too narrow, and can close."], "structure": {"cell": {"a": 8.419, "b": 4.088, "c": 9.835, "beta": 105.68}, "sites": [["Li", "2e", 0.1553, 0.25, 0.1123], ["Tl", "2e", 0.7114, 0.25, 0.2364], ["Ag", "2e", 0.5792, 0.25, 0.6001], ["Br", "2e", 0.036, 0.25, 0.8435], ["Br", "2e", 0.2425, 0.25, 0.4708], ["Br", "2e", 0.6154, 0.25, 0.8771]], "relaxed_in": "r²SCAN+rVV10", "starting_structure": "a calculated one from the Alexandria database"}, "values": {"electron_mass_mₑ": 0.73, "electron_masses_by_direction_mₑ": {"at 16° from c": 0.51, "along b": 0.66, "at 16° from the normal to the bc plane": 1.5}, "electron_density_of_states_mass_mₑ": 0.76, "effective_density_of_conduction_states_at_300_K_per_cm3": 1.6e+19, "conduction_bottom_at": "zone-boundary point k = (0, 0, 0.5)", "distance_to_the_next_conduction_band_eV": 1.01, "hole_mass_mₑ": 1.7, "hole_masses_by_direction_mₑ": {"at 5° from a": 0.9, "along b": 2.2, "at 5° from the normal to the ab plane": 5.7}, "hole_density_of_states_mass_mₑ": 3.7, "effective_density_of_valence_states_at_300_K_per_cm3": 1.8e+20, "valence_top_at": "near k = (0.5, 0.05, 0)", "distance_to_the_next_valence_band_eV": 0.0}, "ground_state": {"method": "r²SCAN+rVV10", "program": "dft", "energy_above_hull_meV_per_atom": 42, "magnetic_order": "none"}, "run_times": {"this_property": ["r²SCAN+rVV10 single point with band energies, 6 runs (12 atoms, 30 k-points): from 5 s (bands at 52 k-points) to 24 s (bands at 320 k-points) on 16 vCPUs, summing to 96 s.", "r²SCAN+rVV10 single point with band energies (12 atoms, 30 k-points, bands at 1 k-point): 8 s on 4 vCPUs (Intel Xeon).", "BoltzTraP2, band interpolation and Boltzmann transport (12 atoms, 5 bands, 607 irreducible k-points): 19 s on 4 vCPUs (Intel Xeon).", "Together these used 27 vCPU-minutes."]}}